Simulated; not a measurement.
{"formula": "MnI2", "space_group": "P-3m1", "property": "the gap and the moments in a hybrid functional", "method": {"name": "a hybrid functional, starting from the crystal as relaxed in r²SCAN+U+rVV10 (U = 1.7 eV on Mn)", "program": "dft", "settings": {"hybrid": "r2SCAN0"}, "run_in": "r²SCAN0", "as_run": ["The DFT code calculated the crystal as relaxed in r²SCAN+U+rVV10, with no atom moved and in its magnetic order, in r²SCAN0, which has 25% exact exchange at every range, with the rest of exchange and correlation from r²SCAN."], "in_general": "Bands and any moments are made self-consistent in the hybrid from the ground state's magnetic order, with atoms held and without spin–orbit coupling. The less a crystal screens, the more exact exchange it needs. In our tests against 125 nonmagnetic solids' measured gaps, HSE06 was mostly nearer where PBE0 gave under 5 eV, which averaged 0.5 too wide. PBE0 was nearer above. Beyond 6.5 eV both fell short. The DFT code gives the levels and the moments, and our own scripts find the band edges among them.", "caveats": ["Spin–orbit coupling, which is left out, may narrow this gap. In our tests on 207 iodides, pooled over methods from PBE and r²SCAN to hybrids and G₀W₀, it took 0.2 eV off the gap in the median, and up to 0.5."]}, "structure": {"cell": {"a": 4.144, "c": 6.843}, "sites": [["Mn", "1a", 0, 0, 0], ["I", "2d", "1/3", "2/3", 0.2438]], "relaxed_in": "r²SCAN+U+rVV10 (U = 1.7 eV on Mn)", "starting_structure": "a calculated one from the Materials Project"}, "values": {"band_gap_by_r²SCAN0_in_eV": 4.56}, "notes_on_the_results": {"notes": ["The DFT code calculated the crystal as relaxed in r²SCAN+U+rVV10, with no atom moved and in its magnetic order, in r²SCAN0, which has 25% exact exchange at every range, with the rest of exchange and correlation from r²SCAN.", "Band gap (r²SCAN0): 4.56 eV, indirect. The least direct gap is 4.82 eV. That is in the zone of the magnetic cell, which is twice as large as the crystal's primitive cell and folds its bands. Spin–orbit coupling, which is left out, may narrow this gap. In our tests on 207 iodides, pooled over methods from PBE and r²SCAN to hybrids and G₀W₀, it took 0.2 eV off the gap in the median, and up to 0.5. r²SCAN+U+rVV10's own gap is 2.82 eV, and its least direct gap is 3.05 eV.", "Moments in r²SCAN0: Mn 4.67 (4.63 before) μB, with a net moment of 0.00 μB per formula unit."]}, "run_times": {"this_calculation": ["r²SCAN0 single point with band energies (6 atoms, 50 k-points, bands at 3 k-points, spin-polarised): 29 s on 16 vCPUs (AMD EPYC)."]}}